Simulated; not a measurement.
{"formula": "Y2Pd5Ge3", "space_group": "Cmc2_1", "property": "orbital make-up of the electronic states", "method": {"name": "r²SCAN, with Löwdin's projections of the states", "program": "our DFT code", "known_error": "In our tests on 61 crystals, our DFT code and VASP agreed within 0.05 eV on a centre and 1 point on a share nine times in ten, but another choice of orbitals often changes a share by 10 to 60% of itself, and typically moves a centre by 0.1 eV, or by 0.3 for an early metal's d and 0.7 for a metal's p."}, "notes": ["Our DFT code projects the states on free atoms' orbitals, made orthogonal by Löwdin's method, and our own script averages over energy, so counts and shares are approximate.", "A shell's centre is the mean energy of the middle 80% of its filled states, over all its element's atoms, and its marks are the means around their 10% and 90% points. Its count includes its share of the bonds, so a formally empty shell has one too.", "Energies are from the Fermi level, and states are counted down to −12 eV, or −17 for Y 4d, Ge 4s and Ge 4p. A shell may have gaps between its marks, so its centre is a mean and needn't be a level. Weight in a distant band can pull a mark far out, and the centre too.", "Densities of states are of both spins, and are converged to about 5%, except beside narrow peaks and in dips. Those at the Fermi level are averaged over about 0.1 eV, so beside a steep edge they take in its tail.", "The rest of the states lies in shells that aren't named, such as most elements' outer s, or in no orbital, as between the atoms. Most metals' empty p shells aren't projected on, so their neighbours' counts and shares take in part of that weight.", "The d shell of Y is wide enough to take in part of the neighbours' states, so its weight in the filled states and at the Fermi level can be too high."], "structure": {"cell": {"a": 4.288, "b": 24.049, "c": 6.815}, "sites": [["Y", "4a", 0, 0.0234, 0], ["Y", "4a", 0, 0.3257, 0.0433], ["Pd", "4a", 0, 0.0951, 0.6073], ["Pd", "4a", 0, 0.1985, 0.8715], ["Pd", "4a", 0, 0.2228, 0.2861], ["Pd", "4a", 0, 0.3748, 0.5013], ["Pd", "4a", 0, 0.4448, 0.8372], ["Ge", "4a", 0, 0.1197, 0.2429], ["Ge", "4a", 0, 0.2724, 0.5945], ["Ge", "4a", 0, 0.4502, 0.214]], "relaxed_in": "r²SCAN", "starting_structure": "a calculated one from the Alexandria database"}, "values": {"filled_shells": {"Y 4d": {"electrons_per_atom": 2.0, "centre_eV": -2.73, "lower_mark_eV": -7.3, "upper_mark_eV": -0.4}, "Pd 4d": {"electrons_per_atom": 9.3, "centre_eV": -3.4, "lower_mark_eV": -5.0, "upper_mark_eV": -1.8}, "Ge 4s": {"electrons_per_atom": 1.4, "centre_eV": -9.12, "lower_mark_eV": -10.4, "upper_mark_eV": -3.1}, "Ge 4p": {"electrons_per_atom": 2.9, "centre_eV": -3.39, "lower_mark_eV": -5.7, "upper_mark_eV": -0.6}}, "states_at_the_fermi_level_per_eV_per_atom": 0.38, "mean_states_per_eV_per_atom_in_ranges_from_the_fermi_level": {"−1.5 to 0 eV": 0.51, "−0.3 to 0 eV": 0.45, "0 to 0.3 eV": 0.37, "0 to 1.5 eV": 0.4}, "shares_at_the_fermi_level_percent": {"Ge 4p": 34, "Pd 4d": 30, "Y 4d": 25, "Ge 4s": 2, "the rest": 8}, "states_at_the_fermi_level_per_eV_per_atom_of_its_element": {"Y 4d": 0.48, "Pd 4d": 0.23, "Ge 4s": 0.031, "Ge 4p": 0.43}}, "ground_state": {"method": "r²SCAN", "program": "our DFT code", "energy_above_hull_meV_per_atom": 53, "magnetic_order": "none"}, "notes_on_the_results": {"notes": ["Within 1.5 eV of the Fermi level the density of states, per eV and atom and averaged over about 0.1 eV, is highest (0.61) at −1.30 eV. Within 1.5 eV of the Fermi level it is lowest (0.28) at +1.40 eV."]}, "run_times": {"this_property": ["Our DFT code, r²SCAN single point with density of states (20 atoms, 405 k-points, 2,560-point k-mesh for the density of states): 7.7 min on 16 vCPUs (Intel Xeon)."]}}